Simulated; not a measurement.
{"formula": "NiCu2", "space_group": "C2/m", "property": "plasma frequency and Fermi velocity", "method": {"name": "r²SCAN", "program": "The DFT code and BoltzTraP2 26.3.1", "known_error": "In our tests on 28 metals, its plasma frequencies missed the measured ones by 13% in the median and were mostly too high, most of all in the magnets Fe and FeSn, at 1.7 and 2.6 times the measured."}, "notes": ["BoltzTraP2 interpolated the bands from 3310 irreducible k-points. The sums over the Fermi surface are at 300 K, without spin–orbit coupling. The plasma frequency is Drude's, unscreened. All electrons are taken to have one mean free path λ, which isn't calculated. Correlations that make electrons heavier are left out.", "These are the figures of the magnetic order that is given, and can change much with that order."], "caution": "The crystal's structure or ground state is in some doubt; see the notes after the results.", "structure": {"cell": {"a": 9.31, "b": 2.491, "c": 5.947, "beta": 105.58}, "sites": [["Ni", "4i", 0.1965, 0, 0.1337], ["Cu", "4i", 0.1403, 0, 0.5291], ["Cu", "4i", 0.474, 0, 0.1933]], "relaxed_in": "r²SCAN", "starting_structure": "a calculated one from the Alexandria database"}, "values": {"plasma_frequency_eV": 4.99, "rms_fermi_velocity_1e5_m_per_s": 4.51, "resistivity_times_mean_free_path_1e-16_ohm_m2": 9.83, "lowest_plasma_frequency_eV": 4.17, "highest_plasma_frequency_eV": 5.86, "resistivity_times_mean_free_path_along_best_axis_1e-16_ohm_m2": 7.01, "resistivity_times_mean_free_path_along_worst_axis_1e-16_ohm_m2": 13.5}, "ground_state": {"method": "r²SCAN", "program": "dft", "energy_above_hull_meV_per_atom": 43, "magnetic_order": "antiferromagnetic", "kind_of_order_is_decided_in_this_method": false}, "notes_on_the_results": {"notes": ["The plasma frequency is 5.86 eV along b, 4.79 at 13° from the normal to the bc plane and 4.17 at 13° from c, with a root mean square of 4.99. On their own k-mesh, these sums have 0.52 states per eV and atom at the Fermi level.", "The resistivity times λ is 7.01 × 10⁻¹⁶ Ω m² along b, 11.3 at 2° from the normal to the bc plane and 13.5 at 2° from c, with a harmonic mean of 9.83.", "The remaining notes are on the crystal's structure and ground state.", "Another structure of this formula, one from Alexandria in space group P-3m1, lies 22 meV per atom below the crystal.", "The magnetic order is undecided, since the lowest states are too close to rank with confidence. DFT often gives a metal weak moments that the real one lacks, so this one's may not be real."]}, "run_times": {"this_property": ["r²SCAN single point with band energies, 21 runs (12 atoms, 800 k-points, spin-polarised): from 27 s (bands at 238 k-points) to 57 s (bands at 301 k-points) on 16 vCPUs (AMD EPYC), summing to 16 min.", "BoltzTraP2, band interpolation and Boltzmann transport, 3 runs (12 atoms): from 16 s (22 bands, 157 irreducible k-points) to 23 s (26 bands, 1,202 irreducible k-points) on 4 vCPUs (AMD EPYC), summing to 62 s.", "BoltzTraP2, band interpolation and Boltzmann transport (12 atoms, 26 bands, 3,310 irreducible k-points): 46 s on 32 vCPUs (Intel Xeon).", "Together these used 4.7 vCPU-hours."]}}